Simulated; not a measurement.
{"formula": "CuCr3O8", "space_group": "C2/m", "property": "magnetocrystalline anisotropy and orbital moments", "method": {"name": "r²SCAN with spin–orbit coupling, by second variation with a local stand-in for r²SCAN's exchange–correlation kernel in the spins' response", "program": "dft", "known_error": "Our tests hardly cover such a crystal, and so don't give its error."}, "notes": ["These values belong to the calculated collinear order, which may well not be the real one, and another order would have others.", "Orbital moments are means over a site's atoms, within atomic spheres, in second variation, and positive where parallel to the atom's spin.", "The finest k-mesh has 1,176 points, with 88 empty bands and a smearing of 0.05 eV.", "The anisotropy is for 0 K, and includes the dipolar energy. We haven't tested the orbital moments against measurements.", "An element's sites are numbered as they come in the structure.", "The remaining notes are on the crystal's structure and ground state.", "In our tests on oxides, the gap in r²SCAN with a U missed measured ones by 0.5 eV on average, and was about as often too wide as too narrow.", "r²SCAN+U can choose the wrong magnetic order, or give one to a crystal that really has none."], "caution": "Some of these results are doubtful; see the notes after them.", "structure": {"cell": {"a": 8.204, "b": 5.493, "c": 6.365, "beta": 93.05}, "sites": [["Cu", "2a", 0, 0, 0], ["Cr", "2c", 0, 0, 0.5], ["Cr", "4i", 0.3523, 0, 0.2643], ["O", "4i", 0.2402, 0, 0.0495], ["O", "4i", 0.2333, 0, 0.4629], ["O", "8j", 0.0311, 0.2459, 0.7259]], "relaxed_in": "r²SCAN+U (U = 3 eV on Cu and 1 eV on Cr)", "starting_structure": "a calculated one from the Alexandria database"}, "values": {"anisotropy_constant_MJ_per_m3": 0.053, "anisotropy_energy_meV_per_magnetic_atom": 0.047, "easy_axis": "[1 0 0.69]", "hard_axis": "b", "direction_is_clear_of_the_known_error": false, "spin_magnetisation_T": 0.24, "orbital_moments_μB": {"spins along [1 0 0.69]": {"Cu": 0.004, "Cr1": -0.029, "Cr2": -0.004}, "spins along [−0.39 0 1]": {"Cu": 0.01, "Cr1": -0.027, "Cr2": -0.002}}}, "ground_state": {"method": "r²SCAN+U", "program": "dft", "energy_above_hull_meV_per_atom": 45, "magnetic_order": "ferromagnetic"}, "notes_on_the_results": {"notes": ["These values may be far off, even in sign, since it is an insulator whose Cr has 0 of one spin's d orbitals, and none of the other's, over 80% full.", "Spin–orbit coupling is added to the collinear state by second variation. In r²SCAN the spin moments within atomic spheres are Cu −0.09, Cr1 2.30, Cr2 0.16, O2 −0.04 μB. This calculation leaves out the U, so its moments and gap differ from the ground state's. Without spin–orbit coupling, and on a rough k-mesh, the gap is about 0.4 eV.", "The easiest direction comes out as [1 0 0.69]. Spins along [−0.39 0 1] cost 0.047 meV per magnetic atom more, and along b, the hardest, 0.088. The barrier between the first two is K = 0.053 MJ/m³. K is less than semilocal functionals usually miss by in an insulator, so which direction is easier isn't settled.", "In meV per magnetic atom, the energy along [−0.39 0 1] less that along [1 0 0.69] is made of +0.043 from spin–orbit coupling in second variation and +0.004 from the dipolar fields of every atom's moment, an anion's too (without a sample's shape). Half the change in each element's spin–orbit energy is Cu +0.015, Cr +0.028, O +0.000. That splits what two elements cause together equally between them, and would add up to the first part if second order were exact.", "The anisotropy field 2|K|/M would be 0.54 T and the hardness 1.05, but no field, magnetic hardness or energy product is given as a value, since K's sign isn't settled."]}, "run_times": {"this_property": ["r²SCAN single point with force-theorem magnetic anisotropy, 2 runs (12 atoms, 147 k-points, spin-polarised): 28 s and 57 s (1,176-point k-mesh for the non-self-consistent bands) on 16 vCPUs (AMD EPYC).", "pymatgen, Ewald sums of magnetic dipoles: 2 s on 4 vCPUs (AMD EPYC).", "Together these used 23 vCPU-minutes."]}}